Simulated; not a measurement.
{"formula": "SnGeSi2", "space_group": "I-42d", "property": "second-order optical susceptibility", "method": {"name": "r²SCAN perturbation theory to third order, for the electrons at low frequency with the ions held", "program": "The DFT code, with our own scripts for the figures over directions", "known_error": "In our tests on CdTe, ZnGeP₂, GaAs and ZnO, whose gaps in r²SCAN are under 1.5 eV, the largest entries were 1.2, 1.2, 1.35 and 3.2 times those measured with infrared light (ZnO's by Zu et al., arXiv:2304.14532), and a smaller entry was far rougher."}, "notes": ["The response has local fields but no excitons, and keeps r²SCAN's own gap, which is about 0.8 eV on its k-mesh, though a mesh can miss the band edges.", "d is half of χ⁽²⁾, in Voigt's notation with x, y and z along a, b and c. Symmetry, and Kleinman's at low frequency, gives the entries that aren't listed, and all change sign in the inverted crystal.", "A powder's d is Kurtz and Perry's root mean square over orientations, which ignores phase matching. The largest d is a size, without its sign.", "A direction in square brackets is a lattice vector's.", "The values leave out spin–orbit coupling."], "values": {"powder_d_pm_per_V": 15.5, "largest_d_with_pump_and_harmonic_polarised_alike_pm_per_V": 21.1, "light_polarised_for_that_d": "along [221]", "d_pm_per_V": {"d14": 18.3}, "refractive_indices_for_light_polarised": {"across c": 3.773, "along c": 3.755}, "miller_ratio_pm_per_V": 0.007}, "structure": {"cell": {"a": 5.788, "c": 11.509}, "sites": [["Sn", "4a", 0, 0, 0], ["Ge", "4b", 0, 0, 0.5], ["Si", "8d", 0.2765, 0.25, 0.125]], "relaxed_in": "r²SCAN", "starting_structure": "a calculated one from the Alexandria database"}, "ground_state": {"method": "r²SCAN", "program": "dft", "energy_above_hull_meV_per_atom": 99, "magnetic_order": "none"}, "notes_on_the_results": {"notes": ["Miller's ratio is the powder's d over the cube of the mean linear susceptibility. The run bounds its own numerical error at 0.07 pm/V in an entry of d.", "The remaining notes are on the crystal's structure and ground state.", "At its size, the gap in r²SCAN is typically 20 to 40% too narrow, by our tests, and can be under half the real one."]}, "run_times": {"this_property": ["r²SCAN DFPT Raman tensors and χ⁽²⁾ with their ground state (8 atoms, 4×4×4 k-mesh, 10×10×10 k-mesh for the density and further k-points of its own for the field's response): 4.5 min on 16 vCPUs (AMD EPYC)."]}}